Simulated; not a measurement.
{"formula": "Rb2TiPoS2", "space_group": "Cmcm", "property": "effective masses", "method": {"name": "r²SCAN+rVV10 without spin–orbit coupling or phonons, as the bare bands' conductivity masses, averaged over each edge's carriers at 300 K", "program": "The DFT code and BoltzTraP2 26.3.1", "known_error": "Without spin–orbit coupling, masses in compounds of Tl, Pb, Bi, Po or At can be far off, and in our tests on two lead chalcogenides were about four times the measured ones or more."}, "notes": ["A carrier's mass is the harmonic mean over directions.", "The distance to the next band is the least at one k-point, among the states within 0.1 eV of the edge.", "Spin–orbit coupling on its heavy atoms can change the masses markedly.", "Coordinates of k are in the reciprocal axes of the conventional cell.", "The remaining notes are on the crystal's structure and ground state.", "Nearly all the compounds of Po from which the hull is built are copies of like elements' compounds, so a missing competing phase is likelier than usual.", "Without spin–orbit coupling, the gap in r²SCAN+rVV10 of a compound of Pb, Bi or Po can be far wider than the real one, as it is in PbTe and Bi₂Te₃.", "With spin–orbit coupling a gap in r²SCAN+rVV10 is usually too narrow, so it needn't be nearer the real one than the gap without."], "structure": {"cell": {"a": 11.879, "b": 9.536, "c": 6.57}, "sites": [["Rb", "8g", 0.1706, 0.1886, 0.25], ["Ti", "4c", 0, 0.5657, 0.25], ["Po", "4c", 0, 0.8474, 0.25], ["S", "8e", 0.3639, 0, 0]], "relaxed_in": "r²SCAN+rVV10", "starting_structure": "a guess, made by putting other elements into another crystal's structure, with its cell estimated from like compounds, by learned potentials and a fit to DFT's volumes"}, "values": {"electron_mass_mₑ": 0.98, "electron_masses_by_direction_mₑ": {"along c": 0.35, "along a": 9.4, "along b": 10}, "electron_density_of_states_mass_mₑ": 2.8, "effective_density_of_conduction_states_at_300_K_per_cm3": 1.2e+20, "conduction_bottom_at": "Γ", "distance_to_the_next_conduction_band_eV": 0.41, "hole_mass_mₑ": 0.8, "hole_masses_by_direction_mₑ": {"along b": 0.38, "along c": 0.96, "along a": 18}, "hole_density_of_states_mass_mₑ": 1.7, "effective_density_of_valence_states_at_300_K_per_cm3": 5.4e+19, "valence_top_at": "zone-boundary point k = (1, 0, 0)", "distance_to_the_next_valence_band_eV": 0.26}, "ground_state": {"method": "r²SCAN+rVV10", "program": "dft", "energy_above_hull_meV_per_atom": 0, "magnetic_order": "none"}, "run_times": {"this_property": ["r²SCAN+rVV10 single point with band energies, 6 runs (12 atoms, 72 k-points): from 20 s (bands at 36 k-points) to 55 s (bands at 320 k-points) on 16 vCPUs (Intel Xeon), summing to 4.0 min.", "BoltzTraP2, band interpolation and Boltzmann transport (12 atoms, 4 bands, 659 irreducible k-points): 22 s on 4 vCPUs (AMD EPYC).", "Together these used 65 vCPU-minutes."]}}